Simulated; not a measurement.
{"formula": "La4Ni2Ru", "space_group": "I-42d", "property": "plasma frequency and Fermi velocity", "method": {"name": "r²SCAN", "program": "The DFT code and BoltzTraP2 26.3.1", "known_error": "In our tests on 28 metals, its plasma frequencies missed the measured ones by 13% in the median and were mostly too high, most of all in the magnets Fe and FeSn, at 1.7 and 2.6 times the measured."}, "notes": ["BoltzTraP2 interpolated the bands from 66 irreducible k-points. The sums over the Fermi surface are at 300 K, without spin–orbit coupling. The plasma frequency is Drude's, unscreened. All electrons are taken to have one mean free path λ, which isn't calculated. Correlations that make electrons heavier are left out."], "values": {"plasma_frequency_eV": 1.43, "rms_fermi_velocity_1e5_m_per_s": 2.92, "resistivity_times_mean_free_path_1e-16_ohm_m2": 82.4, "lowest_plasma_frequency_eV": 1.36, "highest_plasma_frequency_eV": 1.56, "resistivity_times_mean_free_path_along_best_axis_1e-16_ohm_m2": 69.8, "resistivity_times_mean_free_path_along_worst_axis_1e-16_ohm_m2": 90.6}, "structure": {"cell": {"a": 8.851, "c": 9.008}, "sites": [["La", "16e", 0.0486, 0.1997, 0.3187], ["Ni", "8d", 0.3889, 0.25, 0.125], ["Ru", "4a", 0, 0, 0]], "relaxed_in": "r²SCAN", "starting_structure": "a calculated one from the Alexandria database"}, "ground_state": {"method": "r²SCAN", "program": "dft", "energy_above_hull_meV_per_atom": 43, "magnetic_order": "none"}, "notes_on_the_results": {"notes": ["The plasma frequency is 1.36 eV in the ab plane and 1.56 along c, with a root mean square of 1.43. On their own k-mesh, these sums have 0.23 states per eV and atom at the Fermi level.", "The resistivity times λ is 90.6 × 10⁻¹⁶ Ω m² in the ab plane and 69.8 along c, with a harmonic mean of 82.4."]}, "run_times": {"this_property": ["r²SCAN single point with band energies, 3 runs (14 atoms, 5×5×5 k-mesh): from 16 s (bands at 30 k-points) to 71 s (bands at 320 k-points) on 16 vCPUs (AMD EPYC), summing to 1.9 min.", "BoltzTraP2, band interpolation and Boltzmann transport, 2 runs (14 atoms): 3 s (9 bands, 30 irreducible k-points) and 4 s (8 bands, 66 irreducible k-points) on 4 vCPUs (AMD EPYC).", "Together these used 30 vCPU-minutes."]}}